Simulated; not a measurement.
{"formula": "Na2YScS4", "space_group": "P2/m", "property": "relaxed structure and formation energy", "method": {"name": "r²SCAN", "program": "dft", "known_error": "On compounds other than oxides and halides in our tests, it missed measured formation enthalpies by 0.06 eV per atom and volumes by 1.6% on average. Its competing phases and elements may have used any of our builds. Put on one zero, their energies agreed within 0.13 meV per atom in nine of ten, but about one magnetic run in fifty ended in another state."}, "notes": ["A learned potential took the relaxation's first steps, and DFT finished it. No distortion of lower symmetry was looked for, except any that an order of spins or orbitals brings, so the crystal may be unstable against one.", "The hull is built from a list of measured and predicted phases of these elements, in the same method. Most of those were relaxed by a learned potential and then loosely by DFT, which in a few left the potential's cell as it was.", "In our tests the cohesive energies of 22 transition metals missed by 0.4 eV per atom on average, and a compound carries its elements' errors in proportion.", "A label such as Na1 counts that element's sites, in the structure's order.", "Our list of phases has no other structure of this formula, so none was compared.", "The gap in r²SCAN is typically 20 to 30% too narrow, by our tests."], "values": {"formation_energy_eV_per_atom": -2.07, "energy_above_hull_meV_per_atom": 13, "cohesive_energy_eV_per_atom": 4.83, "band_gap_eV": 2.28, "gap_is_direct": false, "least_direct_gap_eV": 2.29, "density_g_per_cm3": 2.99, "volume_Å3_per_atom": 21.41, "magnetic_order": "none", "dimensions_of_bonding": 3, "is_polar": false, "nearest_neighbours_Å": {"Sc–S": 2.62, "Y–S": 2.72, "Na–S": 2.85}, "neighbours": {"Na1": "6 S (4 at 2.93 and 2 at 2.94 Å) [NaS₆ octahedron, angles 83 to 97°]", "Na2": "6 S at 2.85 Å [NaS₆ octahedron, angles 82 to 98°]", "Y": "6 S at 2.72 Å [YS₆ octahedron, angles 85 to 95°]", "Sc": "6 S (2 at 2.62 and 4 at 2.63 Å) [ScS₆ octahedron, angles 85 to 95°]", "S1": "1 Sc at 2.62 Å, 2 Y at 2.72 Å and 3 Na (2 at 2.85 and 1 at 2.94 Å)", "S2": "2 Sc at 2.63 Å, 1 Y at 2.72 Å and 3 Na (1 at 2.85 and 2 at 2.93 Å)"}, "shortest_distances_of_other_pairs_Å": {"Na–Na": 3.87, "Y–Y": 3.87, "Sc–Sc": 3.87, "Y–Sc": 3.87, "Na–Y": 3.98, "Na–Sc": 3.98}, "lowest_mixture_of_other_formulas": [{"formula": "NaScS2", "space_group": "R-3m", "share_of_atoms": 0.5, "formation_energy_eV_per_atom": -2.018, "structure_is_from": "the Materials Project"}, {"formula": "NaYS2", "space_group": "R-3m", "share_of_atoms": 0.5, "formation_energy_eV_per_atom": -2.146, "structure_is_from": "the Materials Project"}], "energy_above_that_mixture_meV_per_atom": 13}, "structure": {"cell": {"a": 6.706, "b": 3.871, "c": 6.964, "beta": 108.71}, "sites": [["Na", "1a", 0, 0, 0], ["Na", "1e", 0.5, 0.5, 0], ["Y", "1f", 0, 0.5, 0.5], ["Sc", "1g", 0.5, 0, 0.5], ["S", "2m", 0.2534, 0, 0.7256], ["S", "2n", 0.2708, 0.5, 0.2802]], "relaxed_in": "r²SCAN", "before_relaxation": {"source": "a calculated one from the Alexandria database", "space_group": "P2/m", "cell": {"a": 6.724, "b": 3.884, "c": 7.025, "beta": 108.6}, "sites": [["Na", "1a", 0, 0, 0], ["Na", "1e", 0.5, 0.5, 0], ["Y", "1f", 0, 0.5, 0.5], ["Sc", "1g", 0.5, 0, 0.5], ["S", "2m", 0.2531, 0, 0.7244], ["S", "2n", 0.2716, 0.5, 0.2816]]}}, "notes_on_the_results": {"notes": ["Through its 6 S, Na1 shares edges with 6 Na, 4 Y and 2 Sc, and corners with 6 Sc. Through its 6 S, Na2 shares edges with 6 Na, 2 Y and 4 Sc, and corners with 6 Y. Through its 6 S, Y shares edges with 6 Na, 2 Y and 4 Sc, and corners with 6 Na. Through its 6 S, Sc shares edges with 6 Na, 4 Y and 2 Sc, and corners with 6 Na.", "The formation energy is relative to bcc Na, hcp Y (ferromagnetic in r²SCAN, unlike the real metal; the moments lower that metal by about 40 meV per Y atom), hcp Sc (ferromagnetic in r²SCAN, unlike the real metal; the moments lower that metal by about 40 meV per Sc atom) and orthorhombic S₈.", "No moments survive from a start with parallel spins.", "The band gap is indirect, from Γ to the zone-boundary point k = (0.5, 0.5, −0.5). The least direct gap lies at Γ. Here k is in the reciprocal axes of the conventional cell."]}, "run_times": {"relaxation_and_ground_state": ["The learned potential PET-MAD, first guess at the structure, which DFT may not use (8 atoms): 14 s on 4 vCPUs (AMD EPYC).", "r²SCAN single point, 2 runs (8 atoms): 10 s (54 k-points, spin-polarised) and 15 s (240 k-points) on 4 vCPUs (Intel Xeon).", "r²SCAN relaxation (8 atoms, 54 k-points, 4 steps): 10 s on 4 vCPUs (Intel Xeon).", "r²SCAN single point with band energies, 3 runs (8 atoms, 54 k-points): from 7 s (bands at 10 k-points) to 11 s (bands at 131 k-points) on 4 vCPUs (Intel Xeon), summing to 26 s.", "Together these used 5.0 vCPU-minutes."]}}